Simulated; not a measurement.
{"formula": "Cu4Au3In", "space_group": "Pmma", "property": "relaxed structure and formation energy", "method": {"name": "r²SCAN", "program": "dft", "known_error": "On alloys and other crystals with few anions or none in our tests, it missed measured formation enthalpies by 0.05 eV per atom and volumes by 1.5% on average. Its competing phases and elements may have used any of our builds. Put on one zero, their energies agreed within 0.13 meV per atom in nine of ten, but about one magnetic run in fifty ended in another state."}, "notes": ["A learned potential took the relaxation's first steps, and DFT finished it. No distortion of lower symmetry was looked for, except any that an order of spins or orbitals brings, so the crystal may be unstable against one.", "The values with spin–orbit coupling rest on a further run, with no atom moved. All the others leave it out.", "The hull is built from a list of measured and predicted phases of these elements, in the same method. Most of those were relaxed by a learned potential and then loosely by DFT, which in a few left the potential's cell as it was.", "In our tests the cohesive energies of 22 transition metals missed by 0.4 eV per atom on average, and a compound carries its elements' errors in proportion.", "The states at the Fermi level are averaged over about 0.1 eV.", "A label such as Cu1 counts that element's sites, in the structure's order.", "The formation energy is relative to fcc Cu, fcc Au and tetragonal In.", "Our list of phases has no other structure of this formula, so none was compared."], "values": {"formation_energy_eV_per_atom": -0.06, "energy_above_hull_meV_per_atom": 44, "cohesive_energy_eV_per_atom": 3.59, "band_gap_eV": 0.0, "states_at_fermi_level_per_eV_per_atom": 0.28, "unenhanced_sommerfeld_coefficient_mJ_per_K2_per_mol_of_atoms": 0.66, "density_g_per_cm3": 13.34, "volume_Å3_per_atom": 14.93, "magnetic_order": "none", "formation_energy_with_spin_orbit_eV_per_atom": -0.07, "band_gap_with_spin_orbit_eV": 0.0, "states_at_fermi_level_with_spin_orbit_per_eV_per_atom": 0.29, "dimensions_of_bonding": 3, "is_polar": false, "nearest_neighbours_Å": {"Cu–Au": 2.65, "Cu–In": 2.74}, "neighbours": {"Cu1": "6 Au (4 at 2.70 and 2 at 2.73 Å), 2 In at 2.74 Å and 4 Cu (1 at 2.80, 2 at 2.84 and 1 at 2.95 Å) [cuboctahedron]", "Cu2": "6 Au at 2.65 to 2.81 Å, 2 In at 2.75 Å and 4 Cu (1 at 2.80, 2 at 2.84 and 1 at 2.95 Å) [anticuboctahedron]", "Au1": "8 Cu (4 at 2.70 and 4 at 2.71 Å), 2 In at 2.87 Å and 2 Au at 2.88 Å [cuboctahedron]", "Au2": "8 Cu (2 at 2.65, 4 at 2.70 and 2 at 2.76 Å) and 4 Au (2 at 2.87 and 2 at 2.88 Å) [anticuboctahedron]", "Au3": "8 Cu (2 at 2.68, 4 at 2.73 and 2 at 2.81 Å), 2 Au at 2.87 Å and 2 In at 2.89 Å [anticuboctahedron]", "In": "8 Cu (4 at 2.74 and 4 at 2.75 Å) and 4 Au (2 at 2.87 and 2 at 2.89 Å) [cuboctahedron]"}, "lowest_mixture_of_other_formulas": [{"formula": "Cu3Au", "space_group": "Pm-3m", "share_of_atoms": 0.5, "formation_energy_eV_per_atom": -0.041, "structure_is_from": "the Materials Project"}, {"formula": "CuAu", "space_group": "P4/mmm", "share_of_atoms": 0.25, "formation_energy_eV_per_atom": -0.055, "structure_is_from": "the Materials Project"}, {"formula": "AuIn", "space_group": "Cmcm", "share_of_atoms": 0.25, "formation_energy_eV_per_atom": -0.28, "structure_is_from": "our own calculations"}], "energy_above_that_mixture_meV_per_atom": 44}, "structure": {"cell": {"a": 8.98, "b": 5.749, "c": 4.627}, "sites": [["Cu", "4g", 0, 0.2434, 0], ["Cu", "4k", 0.25, 0.2433, 0.3742], ["Au", "2c", 0, 0, 0.5], ["Au", "2e", 0.25, 0, 0.8883], ["Au", "2f", 0.25, 0.5, 0.8918], ["In", "2d", 0, 0.5, 0.5]], "relaxed_in": "r²SCAN", "before_relaxation": {"source": "a calculated one from the Alexandria database", "space_group": "Pmma", "cell": {"a": 9.18, "b": 5.745, "c": 4.706}, "sites": [["Cu", "4g", 0, 0.2435, 0], ["Cu", "4k", 0.25, 0.2435, 0.3748], ["Au", "2c", 0, 0, 0.5], ["Au", "2e", 0.25, 0, 0.886], ["Au", "2f", 0.25, 0.5, 0.8919], ["In", "2d", 0, 0.5, 0.5]]}}, "notes_on_the_results": {"notes": ["No lower state came from starting with parallel spins."]}, "run_times": {"relaxation_and_ground_state": ["The learned potential PET-MAD, first guess at the structure, which DFT may not use (16 atoms): 12 s on 4 vCPUs (AMD EPYC).", "r²SCAN single point, 4 runs (16 atoms): from 23 s (36 k-points, spin-polarised) to 54 s (120 k-points, spin-polarised, light settings) on 4 vCPUs (Intel Xeon), summing to 2.5 min.", "r²SCAN single point (16 atoms, 378 k-points): 31 s on 16 vCPUs (Intel Xeon).", "r²SCAN relaxation, 2 runs (16 atoms): 37 s (180 k-points, 7 steps) and 52 s (378 k-points, 5 steps) on 16 vCPUs (Intel Xeon).", "r²SCAN single point with band energies (16 atoms, 180 k-points, bands at 170 k-points): 41 s on 16 vCPUs (Intel Xeon).", "r²SCAN single point with density of states (16 atoms, 108 k-points, 864-point k-mesh for the density of states): 34 s on 16 vCPUs (Intel Xeon).", "r²SCAN+SOC single point with density of states (16 atoms, 108 k-points, 864-point k-mesh for the density of states): 87 s on 16 vCPUs (Intel Xeon).", "Together these used 86 vCPU-minutes."]}}